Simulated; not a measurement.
{"formula": "WMn5", "space_group": "F-43m", "property": "optical response and colour of a metal", "method": {"name": "r²SCAN", "program": "dft", "known_error": "In our tests on 21 metals, its reflectance near 633 nm missed the measured one by 4 percentage points in the median, but by 19 to 28 in copper, TiN and AuAl₂, and in an earlier test by 38 in VN."}, "notes": ["The spectrum is that of independent particles, without local fields or spin–orbit coupling. The free electrons' damping isn't calculated, but taken as 0.1 eV. The transitions between bands are smeared by 0.1 eV, and their lifetimes, which would smooth peaks and dips, are left out.", "A reflectance is a flat surface's at normal incidence, and the colour is that of its mirror reflection in daylight. They and ε are means over polarisations. The film is free-standing and has that mean ε, and the sunlight is AM1.5G. The sphere is far smaller than the wavelength, and a value for a range is a mean over photon energy.", "These are the figures of the magnetic order that is given, and can change much with that order. The plasma energy and colour can be far off if the moments are false. Its magnetic order, with its orbitals, has less symmetry than the structure, and so adds to any difference between polarisations. Domains, or warmth, would average that part out.", "The lowest plasmon is taken as the first energy at which ε₁ rises through zero with an ε₂ under 2, or under 5 if that zero is sharp. The strongest peak of energy loss can lie far higher. Over 8 eV ε₁ often grazes zero, so the plasmon can be many eV wide, and another zero could have counted. Its energy hasn't been tested against measurement.", "The remaining notes are on the crystal's structure and ground state.", "r²SCAN can give a metal moments that are too large, or that the real one lacks, and can choose the wrong order.", "r²SCAN's large moments on Mn made several metals' volumes over 5% too large in our tests."], "caution": "The crystal's structure or ground state is in some doubt; see the notes after the results.", "values": {"unscreened_plasma_energy_of_free_electrons_eV": 2.57, "lowest_plasmon_eV": 10.51, "interband_onset_eV": null, "reflectance_percent": {"450 nm": 60, "550 nm": 63, "633 nm": 64, "650 nm": 64}, "permittivity_at_633_nm": {"ε1": -0.54, "ε2": 37}, "interband_ε2": {"0.5 eV": 79, "0.75 eV": 51, "1 eV": 55, "1.25 eV": 49, "1.5 eV": 44, "2 eV": 36, "3 eV": 22, "5 eV": 11}, "plasmonic_quality_−ε1/ε2_at_633_nm": 0.01, "colour_CIELAB": {"L*": 83, "a*": 0, "b*": 2, "C*": 2}, "sunlight_absorbed_by_an_opaque_piece_percent": 37, "daylight_through_a_10_nm_film_percent": 13, "width_of_hyperbolic_range_eV": null, "absorption_of_a_small_sphere_in_water_um2_per_um3": {"400 to 700 nm": 9.5, "700 to 1350 nm": 2.8}, "mean_interband_ε2_from_800_to_2500_nm": 53}, "structure": {"cell": {"a": 6.747}, "sites": [["W", "4a", 0, 0, 0], ["Mn", "4c", 0.25, 0.25, 0.25], ["Mn", "16e", 0.6234, 0.6234, 0.6234]], "relaxed_in": "r²SCAN", "starting_structure": "a calculated one from the Alexandria database"}, "ground_state": {"method": "r²SCAN", "program": "dft", "energy_above_hull_meV_per_atom": 147, "magnetic_order": "antiferromagnetic"}, "notes_on_the_results": {"notes": ["The free electrons' plasma energy is 2.57 eV (2.6 at 6° from b, 2.6 at 6° from a and 2.5 along c). The mean ε₁ first rises through zero at 0.25 eV, but with an ε₂ of 142 that is too damped to count as a plasmon. The lowest zero that is sharp, or has little loss, is the plasmon at 10.51 eV.", "The mean ε₂ of the transitions between bands is already over 1 at 0.3 eV, the lowest energy that is looked at, so no onset is given. A clear window, in which it stays under 1 just above the plasmon, is looked for only where the plasmon lies under 5 eV.", "At 633 nm, by axis, ε is −4.2 + 37i along a, −4.2 + 37i along b and 6.8 + 38i along c. Depending on the polarisation, the reflectance runs from 61 to 65%, a contrast of 4 points.", "The absorption of a small sphere of it in water has no strong, clear peak between 0.5 and 5 eV, but rises to 46 μm² per μm³ by 5 eV. The sphere's plasmon needs ε₁ near −3.5 and a small ε₂.", "From 1.77 eV to 2.86 eV, ε₁ is negative for one polarisation and positive for another. But to count as hyperbolic it has to be larger in size than ε₂ in both, and no such range is 0.05 eV wide. Within that stretch it comes nearest at 2.06 eV, where ε is −4.5 + 34i along a and 4.7 + 35i along c.", "The order of its spins splits polarisations that the structure makes alike, so its contrast between polarisations and any hyperbolic range may owe something to that order, and aren't given as values.", "The remaining notes are on the crystal's structure and ground state.", "In its magnetic order, a distortion strains the crystal by up to 1.3% and shifts atoms by up to 0.04 Å, which is averaged out in the structure that is given."]}, "run_times": {"this_property": ["r²SCAN single point with independent-particle optics (12 atoms, 576 k-points, 200 bands, k·p interpolation between the k-points, spin-polarised): 1.9 min on 16 vCPUs (AMD EPYC)."]}}